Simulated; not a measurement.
{"formula": "PdAg2Zn", "space_group": "P4/mmm", "property": "relaxed structure and formation energy", "method": {"name": "r²SCAN", "program": "dft", "known_error": "On alloys and other crystals with few anions or none in our tests, it missed measured formation enthalpies by 0.05 eV per atom and volumes by 1.5% on average. Its competing phases and elements may have used any of our builds. Put on one zero, their energies agreed within 0.13 meV per atom in nine of ten, but about one magnetic run in fifty ended in another state."}, "notes": ["A learned potential took the relaxation's first steps, and DFT finished it. No distortion of lower symmetry was looked for, except any that an order of spins or orbitals brings, so the crystal may be unstable against one.", "The hull is built from a list of measured and predicted phases of these elements, in the same method. Most of those were relaxed by a learned potential and then loosely by DFT, which in a few left the potential's cell as it was.", "In our tests the cohesive energies of 22 transition metals missed by 0.4 eV per atom on average, and a compound carries its elements' errors in proportion.", "The states at the Fermi level are averaged over about 0.1 eV.", "The formation energy is relative to fcc Pd (ferromagnetic in r²SCAN, unlike the real metal; the moments lower that metal by about 10 meV per Pd atom), fcc Ag and hcp Zn.", "Our list of phases has no other structure of this formula, so none was compared."], "values": {"formation_energy_eV_per_atom": -0.203, "energy_above_hull_meV_per_atom": 95, "cohesive_energy_eV_per_atom": 3.03, "band_gap_eV": 0.0, "states_at_fermi_level_per_eV_per_atom": 0.21, "unenhanced_sommerfeld_coefficient_mJ_per_K2_per_mol_of_atoms": 0.49, "density_g_per_cm3": 10.28, "volume_Å3_per_atom": 15.64, "magnetic_order": "none", "dimensions_of_bonding": 3, "is_polar": false, "nearest_neighbours_Å": {"Ag–Ag": 2.76, "Pd–Zn": 2.76}, "neighbours": {"Pd": "4 Zn at 2.76 Å and 8 Ag at 2.83 Å [cuboctahedron]", "Ag": "4 Ag at 2.76 Å, 4 Pd at 2.83 Å and 4 Zn at 2.83 Å [cuboctahedron]", "Zn": "4 Pd at 2.76 Å and 8 Ag at 2.83 Å [cuboctahedron]"}, "shortest_distances_of_other_pairs_Å": {"Pd–Pd": 3.91, "Zn–Zn": 3.91}, "lowest_mixture_of_other_formulas": [{"formula": "PdZn", "space_group": "P4/mmm", "share_of_atoms": 0.5, "formation_energy_eV_per_atom": -0.596, "structure_is_from": "the Materials Project"}, {"formula": "Ag", "share_of_atoms": 0.5}], "energy_above_that_mixture_meV_per_atom": 95}, "structure": {"cell": {"a": 3.906, "c": 4.101}, "sites": [["Pd", "1a", 0, 0, 0], ["Ag", "2e", 0, 0.5, 0.5], ["Zn", "1c", 0.5, 0.5, 0]], "relaxed_in": "r²SCAN", "before_relaxation": {"source": "a calculated one from the Alexandria database", "space_group": "P4/mmm", "cell": {"a": 3.98, "c": 4.09}, "sites": [["Pd", "1a", 0, 0, 0], ["Ag", "2e", 0, 0.5, 0.5], ["Zn", "1c", 0.5, 0.5, 0]]}}, "notes_on_the_results": {"notes": ["No lower state came from starting with parallel spins."]}, "run_times": {"relaxation_and_ground_state": ["The learned potential PET-MAD, first guess at the structure, which DFT may not use (4 atoms): 15 s on 4 vCPUs (AMD EPYC).", "r²SCAN single point, 4 runs (4 atoms): from 3 s (490 k-points, light settings) to 9 s (490 k-points, spin-polarised, light settings) on 4 vCPUs, summing to 27 s.", "r²SCAN relaxation (4 atoms, 588 k-points, 5 steps): 8 s on 4 vCPUs (Intel Xeon).", "r²SCAN relaxation (4 atoms, 3,168 k-points, 6 steps): 10 s on 16 vCPUs (AMD EPYC).", "r²SCAN single point with band energies (4 atoms, 686 k-points, bands at 307 k-points): 9 s on 4 vCPUs (Intel Xeon).", "Together these used 6.6 vCPU-minutes."]}}